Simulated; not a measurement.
{"formula": "Hf7ZrO16", "space_group": "P1", "property": "Seebeck coefficient against doping and temperature", "of": {"carriers": "electrons"}, "method": {"name": "Boltzmann equation at a constant relaxation time, on HSE06's bands with spin–orbit coupling, as our own script fitted them to its levels and r²SCAN's", "program": "The DFT code and BoltzTraP2 26.3.1"}, "notes": ["BoltzTraP2 interpolated the bands from 325 k-points that symmetry leaves distinct, and misses further points near the edges by about 2 meV.", "Each mass is that of one parabolic band with as many electrons and the same conductivity or Seebeck coefficient.", "The values without an axis are for grains of all orientations side by side. In so low a symmetry the axes are the conductivity's principal ones, which are found anew at each doping and temperature.", "While one sign of carrier conducts, the coefficient depends on how the relaxation time changes with energy, and not on its length. The second set of values has scattering in proportion to the density of states, which in doped crystals missed measurements by more, nearly always falling short, and sometimes had the wrong sign.", "Doping only moves the Fermi level in the static crystal's bands, which is crude at 10²¹ per cm³. Phonon drag and polarons are left out, and whether the crystal can be so doped or so heated isn't calculated.", "The remaining notes are on the crystal's structure and ground state.", "The gap in r²SCAN is typically 20 to 30% too narrow, by our tests."], "caution": "Some of these results are doubtful; see the notes after them.", "structure": {"cell": {"a": 7.137, "b": 7.146, "c": 7.276, "alpha": 119.25, "beta": 119.16, "gamma": 90.33}, "sites": [["Hf", "1a", 0, 0, 0], ["Hf", "1a", 0.0167, 0.0165, 0.4999], ["Hf", "1a", 0.0326, 0.5323, 0.5653], ["Hf", "1a", 0.0493, 0.5493, 0.065], ["Hf", "1a", 0.4997, 0.4991, 0.0001], ["Hf", "1a", 0.5324, 0.0313, 0.5646], ["Hf", "1a", 0.5497, 0.0486, 0.0646], ["Zr", "1a", 0.5174, 0.5161, 0.5013], ["O", "1a", 0.0004, 0.8604, 0.6645], ["O", "1a", 0.1216, 0.3709, 0.7642], ["O", "1a", 0.1782, 0.928, 0.3012], ["O", "1a", 0.1861, 0.5481, 0.398], ["O", "1a", 0.3207, 0.1787, 0.1639], ["O", "1a", 0.3693, 0.7268, 0.8975], ["O", "1a", 0.389, 0.1384, 0.8005], ["O", "1a", 0.4096, 0.6602, 0.2634], ["O", "1a", 0.5011, 0.359, 0.6654], ["O", "1a", 0.6224, 0.8726, 0.7653], ["O", "1a", 0.6784, 0.4272, 0.2992], ["O", "1a", 0.6877, 0.0481, 0.3991], ["O", "1a", 0.8202, 0.6811, 0.1643], ["O", "1a", 0.8688, 0.2279, 0.8988], ["O", "1a", 0.8918, 0.6402, 0.802], ["O", "1a", 0.9104, 0.1598, 0.2646]], "relaxed_in": "r²SCAN", "starting_structure": "an ordered model of a disordered alloy, made by putting other elements into a structure from the Materials Project or the Crystallography Open Database and relaxing it with the learned potential PET-OMat"}, "values": {"net_doping_per_cm3": [1e+18, 1e+19, 1e+20, 1e+21], "seebeck_coefficient_microvolt_per_K": {"300 K": [-658, -460, -270, -106], "600 K": [-751, -553, -356, -166], "900 K": [-793, -595, -396, -201]}, "seebeck_coefficient_with_scattering_by_density_of_states_microvolt_per_K": {"300 K": [-558, -361, -174, -42], "600 K": [-677, -478, -283, -108], "900 K": [-739, -541, -344, -157]}, "seebeck_coefficient_by_axis_microvolt_per_K": {"best conducting": {"300 K": [-647, -450, -261, -105], "600 K": [-751, -553, -356, -170], "900 K": [-796, -598, -400, -206]}, "second": {"300 K": [-656, -458, -268, -108], "600 K": [-750, -552, -355, -165], "900 K": [-792, -593, -395, -199]}, "third": {"300 K": [-683, -485, -291, -104], "600 K": [-752, -554, -356, -161], "900 K": [-789, -591, -393, -196]}}, "conductivity_over_relaxation_time_1e18_per_ohm_m_s": {"300 K": [0.01, 0.1, 0.98, 7.6], "600 K": [0.0065, 0.065, 0.63, 5.4], "900 K": [0.0047, 0.047, 0.46, 4.2]}, "conductivity_over_relaxation_time_by_axis_1e18_per_ohm_m_s": {"best conducting": {"300 K": [0.013, 0.13, 1.2, 9.1], "600 K": [0.008, 0.08, 0.79, 6.7], "900 K": [0.0059, 0.059, 0.58, 5.2]}, "second": {"300 K": [0.011, 0.11, 1.0, 8.1], "600 K": [0.0068, 0.068, 0.67, 5.7], "900 K": [0.0049, 0.049, 0.48, 4.3]}, "third": {"300 K": [0.0065, 0.065, 0.65, 5.4], "600 K": [0.0046, 0.046, 0.45, 3.8], "900 K": [0.0033, 0.033, 0.32, 2.9]}}, "fermi_level_above_the_conduction_band_bottom_eV": {"300 K": [-0.13, -0.07, 0.0, 0.08], "600 K": [-0.33, -0.21, -0.09, 0.04], "900 K": [-0.56, -0.38, -0.2, -0.01]}, "conductivity_mass_in_electron_masses": {"300 K": [2.8, 2.8, 2.9, 3.7], "600 K": [4.4, 4.4, 4.4, 5.2], "900 K": [6.0, 6.0, 6.1, 6.8]}, "seebeck_mass_in_electron_masses": {"300 K": [3.6, 3.6, 3.7, 3.8], "600 K": [3.7, 3.7, 3.7, 3.6], "900 K": [3.4, 3.4, 3.4, 3.2]}, "highest_power_factor_over_relaxation_time_1e10_W_per_m_K2_s": {"300 K": 9.9, "600 K": 15, "900 K": 17}, "doping_at_that_power_factor_per_cm3": {"300 K": 5e+20, "600 K": 8e+20, "900 K": 1e+21}, "seebeck_coefficient_at_that_power_factor_microvolt_per_K": {"300 K": -157, "600 K": -181, "900 K": -201}, "gap_of_these_bands_eV": 5.88}, "ground_state": {"method": "r²SCAN", "program": "dft", "energy_above_hull_meV_per_atom": 20, "magnetic_order": "none"}, "notes_on_the_results": {"notes": ["The bands are r²SCAN's, corrected by a fit to HSE06's own levels at 44 k-points. Near the edges the fit misses a point that is left out of it by about 4 meV, on average.", "The bands have a gap of 5.88 eV, against a gap of 4.73 eV in r²SCAN with spin–orbit coupling.", "Within 0.3 eV of their bottom, the conduction bands have minima at a point near k = (0.08, −0.17, 0.29) (2 valleys, with one spin), at a point near k = (0.15, −0.15, 0.21) (2 valleys, with one spin, 0.04 eV higher), at a point near k = (0.12, 0.08, 0.26) (2 valleys, with one spin, 0.16 eV higher), at a point near k = (−0.17, 0.17, 0.01) (2 valleys, with one spin, 0.17 eV higher) and further off at other points. Here k is in the reciprocal axes of the conventional cell. Valleys with a barrier of under 15 meV between them count as one. Where the coupling parts the spins, a valley that is named for a point may lie beside it.", "The highest power factor is sought among the dopings of 10¹⁷ to 10²¹ per cm³ that give the coefficient the carriers' own sign, and leave the Fermi level within 0.5 eV of the gap. At 900 K it is still rising at one of those limits."], "on_the_method": {"known_error": "In our only tests with gaps over 1 eV in r²SCAN, on three oxides and TiCoSb, whose gaps reach 2.2 eV, it fell short of all 14 measured coefficients, typically by a third."}}, "run_times": {"this_property": ["r²SCAN+SOC single point with band energies, 11 runs (24 atoms, 48 k-points): from 55 s (bands at 7 k-points) to 2.0 min (bands at 52 k-points) on 16 vCPUs (AMD EPYC), summing to 16 min.", "Gaussian-process model of a hybrid's correction to the bands, 3 runs: 4 to 6 s each on 4 vCPUs (AMD EPYC), summing to 15 s.", "HSE06+SOC single point with band energies, 5 runs (24 atoms, 3×3×3 k-mesh, bands at 6 k-points, light settings): 3.2 to 4.9 min each on 32 vCPUs (AMD EPYC), summing to 20 min.", "BoltzTraP2, band interpolation and Boltzmann transport (24 atoms, 40 bands, 325 irreducible k-points): 22 s on 4 vCPUs (AMD EPYC).", "BoltzTraP2, band interpolation and search for valleys (24 atoms, 40 bands, 325 irreducible k-points): 7 s on 4 vCPUs (AMD EPYC).", "Together these used 15 vCPU-hours."]}}